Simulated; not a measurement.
{"formula": "Tl2LaYSe4", "space_group": "P2/m", "property": "refractive index and optical absorption", "method": {"name": "r²SCAN+rVV10 by independent particles, moved to HSE06's gap, without excitons, local fields, phonons or spin–orbit coupling", "program": "dft", "known_error": "In our tests on 54 crystals with direct gaps over 1.2 eV, it missed the refractive index measured below the gap by 3% on average, while Abbe numbers were about a quarter too high, and absorption near the edge was often only half the measured."}, "notes": ["If p, d or f levels of Tl form a band edge, spin–orbit coupling mixes them, which can brighten a weak or forbidden transition, though not one that parity forbids, and can shrink the spread between polarisations. r²SCAN+rVV10 misplaces the f levels of La, so the transitions from or to them are unreliable.", "The onsets share the error of HSE06's gap. In our tests on 150 semiconductors to which it gave 1 to 4 eV, HSE06 missed the measured gap by 0.3 eV on average, and was up to about 1 eV too narrow in ionic ones.", "Coordinates of k are in the reciprocal axes of the conventional cell.", "The remaining notes are on the crystal's structure and ground state.", "The gap in r²SCAN+rVV10 is typically 20 to 30% too narrow, by our tests."], "caution": "Some of these results are doubtful; see the notes after them.", "structure": {"cell": {"a": 7.391, "b": 4.261, "c": 8.036, "beta": 107.77}, "sites": [["Tl", "1a", 0, 0, 0], ["Tl", "1e", 0.5, 0.5, 0], ["La", "1f", 0, 0.5, 0.5], ["Y", "1g", 0.5, 0, 0.5], ["Se", "2m", 0.249, 0, 0.7128], ["Se", "2n", 0.2745, 0.5, 0.2918]], "relaxed_in": "r²SCAN+rVV10", "starting_structure": "a calculated one from the Alexandria database"}, "values": {"refractive_index_at_long_wavelengths": 2.7, "electronic_permittivity": 7.28, "refractive_index_at_589_nm": 2.95, "refractive_index_at_589_nm_by_polarisation": {"along b": 2.92, "along a": 2.93, "perpendicular to the ab plane": 3.0}, "birefringence_at_long_wavelengths": 0.059, "birefringence_at_589_nm": 0.08, "abbe_number": null, "onset_of_direct_absorption_at_1_per_μm_eV": 2.77, "onset_above_band_gap_eV": 0.97, "onset_of_direct_absorption_at_10_per_μm_eV": 3.43, "direct_absorption_at_589_nm_per_μm": 0.018, "efficiency_of_an_ideal_solar_cell_0.5_μm_thick_by_direct_absorption_percent": 5.6}, "ground_state": {"method": "r²SCAN+rVV10", "program": "dft", "energy_above_hull_meV_per_atom": 9, "magnetic_order": "none"}, "notes_on_the_results": {"notes": ["Every transition is moved up by 0.27 eV, which makes the least direct gap 2.00 eV, as in HSE06. The band gap in HSE06 is 1.80 eV, and without phonons nothing is absorbed between the two.", "The transition across r²SCAN+rVV10's least direct gap, at the zone-boundary point k = (0, 0, 0.5), is weak: its Kane energy 2|p|²/m is 0.04 eV, as a mean over polarisations. The first transition at that point whose mean Kane energy is 1 eV or more lies 1.62 eV higher.", "Direct absorption that is under 1 per μm, but can still matter in a thick piece, begins at the least direct gap of 2.00 eV.", "Some polarisation reaches 1 per μm at 2.67 eV, and at 2.94 eV all of them do, a spread of 0.27 eV. The first polarisation lies at 5° from c and the last along a, 77° apart.", "Up to 9 eV, the mean ε₂, smoothed by 0.1 eV, has peaks of 14 at 4.9 eV and 3.0 at 8.1 eV.", "Light of 589 nm lies above the direct gap, so the index there is the real part of a complex one, which we haven't tested and which can change fast with the wavelength. The mean index rises by 0.2493 from 656 to 486 nm, for an Abbe number of 7.8, which doesn't count, since the crystal absorbs at or near those wavelengths.", "Sunlight (AM1.5G) offers 19.7 mA/cm² above the band gap of 1.80 eV, of which a film 500 nm thick on a mirror, with no reflection at its front, absorbs 4.2 by direct transitions. With only the radiative loss of a perfect absorber with that gap, a film's efficiency would be 5.6%."]}, "run_times": {"this_property": ["HSE06 single point with band energies (8 atoms, 48 k-points, bands at 4 k-points): 22 s on 16 vCPUs (AMD EPYC).", "r²SCAN+rVV10 single point with independent-particle optics (8 atoms, 72 k-points, 36-point k-mesh for the optics, 116 bands, k·p interpolation between the k-points): 46 s on 4 vCPUs (AMD EPYC).", "r²SCAN+rVV10 single point with independent-particle optics (8 atoms, 72 k-points, 1 k-point for the optics, 33 empty bands): 20 s on 4 vCPUs (AMD EPYC).", "Together these used 10 vCPU-minutes."]}}